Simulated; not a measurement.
{"formula": "Er2Sn2O7", "space_group": "Fd-3m", "property": "dielectric response", "method": {"name": "r²SCAN perturbation theory, at 0 K", "program": "our DFT code", "known_error": "In our tests against measurements, in r²SCAN, electronic permittivities of main-group and closed-shell compounds were typically 4% too high (65 crystals), and static ones under 20 were 4% off (85, mostly measured at room temperature); in oxides with 4f in the core, three electronic ones were within 7% and four static ones under 30 were 1 to 22% off."}, "notes": ["The indices and the reflectance, at normal incidence, hold well below the gap and above the vibrations, and the polarisability is by Clausius and Mossotti's relation.", "Tensors have x along a and y in the plane of a and b, and a Born tensor is that of the atom at its site's listed position, with a row for each direction of the field. An element's sites are numbered in the structure's order.", "The listed frequencies are harmonic, at Γ and transverse, with each degenerate set given once. Stability away from Γ wasn't calculated.", "The values leave out spin–orbit coupling.", "The remaining notes are on the crystal's structure and ground state.", "Er is calculated as trivalent, with its 4f electrons held in the core, so their moment and levels are left out. Its PAW file is pslibrary's, regenerated with an added f projector that was set by agreement with VASP.", "The gap in r²SCAN is usually too narrow, but the 4f levels that are left out, above all Pr's and Tb's, can really lie inside a wide gap, and make the real one narrower still.", "The ground state's values with spin–orbit coupling are our DFT code's without it, plus the changes that VASP finds in r²SCAN, since our DFT code can't add it with our PAW files that hold 4f electrons in the core."], "structure": {"origin_choice": 2, "cell": {"a": 10.328}, "sites": [["Er", "16c", 0, 0, 0], ["Sn", "16d", 0.5, 0.5, 0.5], ["O", "8a", 0.125, 0.125, 0.125], ["O", "48f", 0.4105, 0.125, 0.125]], "relaxed_in": "r²SCAN", "starting_structure": "a calculated one from the Materials Project"}, "values": {"static_permittivity": 19.2, "electronic_permittivity": 4.01, "ionic_permittivity": 15.2, "refractive_index": 2.0, "principal_refractive_indices": [2.001, 2.001, 2.001], "birefringence": 0.0, "reflectance_below_the_gap": 0.111, "electronic_polarisability_Å3_per_formula_unit": 16.5, "static_permittivity_tensor": [[19.2, 0, 0], [0, 19.2, 0], [0, 0, 19.2]], "electronic_permittivity_tensor": [[4.01, 0, 0], [0, 4.01, 0], [0, 0, 4.01]], "born_charges_e": [{"site": "Er", "mean": 3.89, "tensor": [[3.89, 0.04, 0.04], [0.04, 3.89, 0.04], [0.04, 0.04, 3.89]]}, {"site": "Sn", "mean": 4.09, "tensor": [[4.09, -0.21, -0.21], [-0.21, 4.09, -0.21], [-0.21, -0.21, 4.09]]}, {"site": "O1", "mean": -2.61}, {"site": "O2", "mean": -2.23, "tensor": [[-2.15, 0, 0], [0, -2.27, -0.29], [0, -0.29, -2.27]]}], "infrared_active_frequencies_cm-1": [97, 128, 206, 295, 345, 439, 634], "permittivity_that_each_adds": [5.53, 0.54, 4.12, 0.05, 4.06, 0.38, 0.48], "other_optical_frequencies_cm-1": [59, 98, 166, 167, 228, 239, 278, 310, 315, 356, 414, 419, 460, 497, 539, 572, 723, 758], "highest_polar_longitudinal_frequency_cm-1": 707}, "measured": ["Measured: highest zone-centre phonon 751 cm⁻¹ (Raman)."], "ground_state": {"method": "r²SCAN", "program": "our DFT code", "energy_above_hull_meV_per_atom": 0, "magnetic_order_without_4f_moments": "none"}, "notes_on_the_results": {"notes": ["Of the 15.2 that the ions add to the mean permittivity, 5.53 comes from the vibration at 97 cm⁻¹ (kinetic energy 46% Er, 41% Sn and 13% O), 4.12 from that at 206 cm⁻¹ (65% Sn and 31% O) and 4.06 from that at 345 cm⁻¹ (73% O and 22% Sn). The polar vibrations' mean frequency, weighted by what each adds and taken over inverse squares, is 142 cm⁻¹.", "The lowest optical vibration's kinetic energy is 99% Er, and the highest one's 100% O.", "The structure's symmetry forbids piezoelectricity."]}, "run_times": {"this_property": ["Our DFT code, r²SCAN DFPT Γ-point phonons, permittivity and Born charges with their ground state (22 atoms, 4×4×4 k-mesh, 4×4×4 k-mesh for the field's response in a reduced basis): 5.3 min on 16 vCPUs (AMD EPYC)."]}}